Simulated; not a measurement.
{"formula": "Sr2Ge", "space_group": "Fm-3m", "property": "orbital make-up of the electronic states", "method": {"name": "r²SCAN, with Löwdin's projections of the states", "program": "our DFT code", "known_error": "In our tests on 61 crystals, our DFT code and VASP agreed within 0.05 eV on a centre and 1 point on a share nine times in ten, but another choice of orbitals often changes a share by 10 to 60% of itself, and typically moves a centre by 0.1 eV, or by 0.3 for an early metal's d and 0.7 for a metal's p."}, "notes": ["Our DFT code projects the states on free atoms' orbitals, made orthogonal by Löwdin's method, and our own script averages over energy, so counts and shares are approximate.", "A shell's centre is the mean energy of the middle 80% of its filled states, over all its element's atoms, and its marks are the means around their 10% and 90% points. Its count includes its share of the bonds, so a formally empty shell has one too.", "Energies are from the valence-band top, and states are counted down to −17 eV. A shell may have gaps between its marks, so its centre is a mean and needn't be a level. Weight in a distant band can pull a mark far out, and the centre too.", "The shares of the highest filled and the lowest empty state are means over any states that are degenerate with them. Those within 0.3 eV can differ, since a flatter band nearby can outweigh that state.", "The rest of the states lies in shells that aren't named, such as most elements' outer s, or in no orbital, as between the atoms. Most metals' empty p shells aren't projected on, so their neighbours' counts and shares take in part of that weight.", "The empty d shell of Sr is projected on for the shares, and not for the counts.", "The d shell of Sr is wide enough to take in part of the neighbours' states, so its weight in the filled states can be too high."], "structure": {"cell": {"a": 7.646}, "sites": [["Sr", "8c", 0.25, 0.25, 0.25], ["Ge", "4a", 0, 0, 0]], "relaxed_in": "r²SCAN", "starting_structure": "a calculated one from the Alexandria database"}, "values": {"filled_shells": {"Ge 4s": {"electrons_per_atom": 1.7, "centre_eV": -6.94, "lower_mark_eV": -7.1, "upper_mark_eV": -6.4}, "Ge 4p": {"electrons_per_atom": 4.5, "centre_eV": -0.65, "lower_mark_eV": -1.6, "upper_mark_eV": -0.1}}, "shares_within_0.3_eV_of_the_valence_band_top_percent": {"Ge 4p": 72, "Sr 4d": 23, "the rest": 4}, "shares_within_0.3_eV_of_the_conduction_band_bottom_percent": {"Sr 4d": 80, "Ge 4s": 4, "Ge 4p": 3, "the rest": 13}, "shares_of_the_highest_filled_state_percent": {"Ge 4p": 89, "Sr 4d": 6, "the rest": 5}, "shares_of_the_lowest_empty_state_percent": {"Sr 4d": 69, "Ge 4s": 10, "the rest": 21}}, "ground_state": {"method": "r²SCAN", "program": "our DFT code", "energy_above_hull_meV_per_atom": 7, "magnetic_order": "none"}, "notes_on_the_results": {"notes": ["The remaining notes are on the crystal's structure and ground state.", "The crystal lies 7 meV per atom above another structure of this formula, a measured one (COD 1520914) in space group Pnma.", "At its size, the gap in r²SCAN is typically 20 to 40% too narrow, by our tests, and can be under half the real one."]}, "run_times": {"this_property": ["Our DFT code, r²SCAN single point with density of states, 2 runs (3 atoms, 7×7×7 k-mesh, 13×13×13 k-mesh for the density of states): 8 to 9 s each on 4 vCPUs (AMD EPYC).", "Of these, the runs added for the analysis of the shells (methods run: r²SCAN) used 32 vCPU-seconds.", "Of these, the runs added for the analysis of the band edges (methods run: r²SCAN) used 36 vCPU-seconds.", "A calculation may also rest on runs that weren't added for it."]}}